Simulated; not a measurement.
{"series": "H beside N on the O site of amorphous InGaZn₄O₇ in a stack of amorphous Al₂O₃ on amorphous InGaZn₄O₇, by its depth at interface 1, amorphous InGaZn₄O₇ under amorphous Al₂O₃", "what_changes": "its depth, and with it the local bonds and strain, which differ from site to site", "about": "These values are gathered from the members' own records, and the series may have further members that aren't given here. A pair of members is compared in the methods that have both. The methods disagree on it if two put it in opposite orders, each by more than any stated margin, and it's otherwise too close to tell if one is within that margin. Signs are counted likewise. A percentage is null where the mean size is within the margin. Agreement between methods doesn't show that they're right.", "quantities": [{"quantity": "the binding energy against the free atoms or radicals, in eV, with the Fermi level at mid-gap in amorphous InGaZn₄O₇", "methods_and_checks": ["Plane-wave PAW DFT, with waves that fade out about a cutoff of 510 eV and end at 561, the one k-point (¼, ¼, ¼) and 0.01 eV of Gaussian smearing. The meta-GGA r²SCAN and the screened hybrid HSE06 each relaxed all the atoms, at a fixed lattice. The learned potential PET-MAD proposed the forms. Each defect is in its lowest held charge, and a group such as OH is whole unless a note says otherwise. A layer's band edges are calculated apart, in the same functional on a k-mesh, and lined up by the potential at its inner atoms. They are the bulk material's, and lack a thin layer's confinement, though a monolayer's are those of the lone sheet. A crystal's have r²SCAN's shift from spin–orbit coupling, which nothing else has, and a glass's lie in the tails of its bands. Against 10 measured activation energies of H₂'s reaction with dangling bonds and of the H's loss, with zero-point terms, HSE06 was 0.35 eV off on average (16% of their size). That missed our marks, but beat predicting no change between like cases. The others' mean misses were: HISS 0.36 eV (17%), r²SCAN 0.39 eV (18%). At the Si and Ge of a channel, its barriers counted from H₂ in the gas were on average 0.33 eV too low (21%), and its energies to free an H atom 0.48 eV too high (18%). Some of the measured barriers count from H₂ dissolved in the oxide, which could move that first error by 0.1 eV (6%) either way. Those are all in Si, SiGe, SiC or SiO₂, and no other material's, passivant's or step's energy was checked. r²SCAN's anharmonic X–H stretches were on average 2.6% from 12 measured ones, some of them on free surfaces. That failed our check, as it did no better between like cases than predicting no change. Against 10 measured levels of dangling bonds at Si and SiC under SiO₂, HSE06 was 0.58 eV off on average (28% of the gap). That failed our check, as it did no better between like cases than predicting no change. On Si its +1/0 levels were on average 0.31 eV too low (28%), and its 0/−1 levels 0.13 eV too high (12%). On SiC those of a C adatom over a second-layer C, which may not be the measured centre, were 2.01 eV too high (62%). Against 46 measured levels of main-group defects in bulk crystals, placed in the middle of such stacks' channels, HSE06 gave a value for 43, and was 0.13 eV off on average (7% of the gap). That missed our marks, but beat predicting no change between like cases. Against 24 measured levels of transition metals placed likewise, HSE06 was 0.18 eV off on average (13% of the gap). That passed our check. Against 9 measured levels in insulators, which are less surely assigned, HSE06 gave a value for 7, and was 0.54 eV off on average (8% of the insulator's calculated gap), mostly too low. That missed our marks, but beat predicting no change between like cases. Against 36 measured valence offsets at insulators, HSE06 was 0.73 eV off on average (36% of their size), mostly too low. That missed our marks, but beat predicting no change between like cases. HSE06's isotropic hyperfine couplings were a median of 22% from 9 measured ones. That missed our marks, but beat predicting no change between like cases."], "members": [{"member": "at a depth of -0.3 Å (O215, which was bonded to two Zn, one Al and one Ga)", "note": "At mid-gap HSE06 has the charge +1 when bare, and 0 with the passivant. Bare: In HSE06 these atoms have left their sites in the clean stack, by up to 2.3 Å: in charge +5, N274, Ga4, Zn34, O118 and O228; in charge +4 and +3, O222 and O228; in charge 0, Ga4. The energies and levels of such a charge include that rearrangement. Bare: In charge +5 and 0 the atoms ended in different forms in HSE06 and r²SCAN, so part of their difference is one of structure. Bare: In HSE06's charge +5 and +2 the stack has rebonded well beyond the defect, and an atom over 5 Å away has moved by over 1 Å. Its energy and levels include that rearrangement. With the passivant: In HSE06 these atoms have left their sites in the clean stack, by up to 2.3 Å: in charge +6 and +5, Zn34, O222 and O228; in charge +4, O222 and O228. The energies and levels of such a charge include that rearrangement. With the passivant: In charge +6 the atoms ended in different forms in HSE06 and r²SCAN, so part of their difference is one of structure. With the passivant: In HSE06's charge +3 the stack has rebonded well beyond the defect, and an atom over 5 Å away has moved by over 1 Å. Its energy and levels include that rearrangement. ", "HSE06": 4.51, "HISS": 4.42, "r²SCAN": 4.25}, {"member": "at a depth of 2.2 Å (O123, which was bonded to four Zn)", "note": "At mid-gap HSE06 has the charge +4 when bare, and 0 with the passivant. In HSE06's charge +6, +5, +4, +3, +2 and +1 the passivant isn't bonded to N274, as it is in the rest. A level between the two sorts moves the passivant, which may have a barrier. Bare: In HSE06 these atoms have left their sites in the clean stack, by up to 3.4 Å: in charge +5 and +4, Zn61, O111, O122 and Al163; in charge +3 and +2, Zn61 and O122. The energies and levels of such a charge include that rearrangement. Bare: In HSE06's charge +5, +4 and +3 the stack has rebonded well beyond the defect, and an atom over 5 Å away has moved by over 1 Å. Its energy and levels include that rearrangement. With the passivant: In HSE06 these atoms have left their sites in the clean stack, by up to 2.7 Å: in charge +6 and +5, Zn61, O111, O122 and Al163; in charge +4, Zn61, O122 and Al163; in charge +3, Zn61 and O122. The energies and levels of such a charge include that rearrangement. With the passivant: In charge +6 the atoms ended in different forms in HSE06 and r²SCAN, so part of their difference is one of structure. With the passivant: In HSE06's charge +6, +5, +4 and +3 the stack has rebonded well beyond the defect, and an atom over 5 Å away has moved by over 1 Å. Its energy and levels include that rearrangement. ", "r²SCAN": 4.06}, {"member": "at a depth of 6.4 Å (O90, which was bonded to two Zn, one Ga and one In)", "note": "At mid-gap HSE06 has the charge +2 when bare, and +3 with the passivant. Bare: In HSE06 these atoms have left their sites in the clean stack, by up to 2.8 Å: in charge +5, N274, Zn64 and O88; in charge +4, N274 and O88; in charge +3, +2 and +1, O88. The energies and levels of such a charge include that rearrangement. Bare: In charge +5 and +4 the atoms ended in different forms in HSE06 and r²SCAN, so part of their difference is one of structure. Bare: In HSE06's charge +5 and +4 the stack has rebonded well beyond the defect, and an atom over 5 Å away has moved by over 1 Å. Its energy and levels include that rearrangement. With the passivant: In HSE06 these atoms have left their sites in the clean stack, by up to 2.8 Å: in charge +6, N274, Zn64, O88 and O112; in charge +5, N274 and Zn64; in charge +4, +3, +2, +1 and 0, O88. The energies and levels of such a charge include that rearrangement. With the passivant: In charge +4 the atoms ended in different forms in HSE06 and r²SCAN, so part of their difference is one of structure. ", "HSE06": 4.02, "HISS": 4.2, "r²SCAN": 4.16}]}, {"quantity": "the energy that passivation takes up, in eV, with atoms exchanged with their elements and the Fermi level at mid-gap in amorphous InGaZn₄O₇", "methods_and_checks": ["Plane-wave PAW DFT, with waves that fade out about a cutoff of 510 eV and end at 561, the one k-point (¼, ¼, ¼) and 0.01 eV of Gaussian smearing. The meta-GGA r²SCAN and the screened hybrid HSE06 each relaxed all the atoms, at a fixed lattice. The learned potential PET-MAD proposed the forms. Each defect is in its lowest held charge, and a group such as OH is whole unless a note says otherwise. A layer's band edges are calculated apart, in the same functional on a k-mesh, and lined up by the potential at its inner atoms. They are the bulk material's, and lack a thin layer's confinement, though a monolayer's are those of the lone sheet. A crystal's have r²SCAN's shift from spin–orbit coupling, which nothing else has, and a glass's lie in the tails of its bands. Against 10 measured activation energies of H₂'s reaction with dangling bonds and of the H's loss, with zero-point terms, HSE06 was 0.35 eV off on average (16% of their size). That missed our marks, but beat predicting no change between like cases. The others' mean misses were: HISS 0.36 eV (17%), r²SCAN 0.39 eV (18%). At the Si and Ge of a channel, its barriers counted from H₂ in the gas were on average 0.33 eV too low (21%), and its energies to free an H atom 0.48 eV too high (18%). Some of the measured barriers count from H₂ dissolved in the oxide, which could move that first error by 0.1 eV (6%) either way. Those are all in Si, SiGe, SiC or SiO₂, and no other material's, passivant's or step's energy was checked. r²SCAN's anharmonic X–H stretches were on average 2.6% from 12 measured ones, some of them on free surfaces. That failed our check, as it did no better between like cases than predicting no change. Against 10 measured levels of dangling bonds at Si and SiC under SiO₂, HSE06 was 0.58 eV off on average (28% of the gap). That failed our check, as it did no better between like cases than predicting no change. On Si its +1/0 levels were on average 0.31 eV too low (28%), and its 0/−1 levels 0.13 eV too high (12%). On SiC those of a C adatom over a second-layer C, which may not be the measured centre, were 2.01 eV too high (62%). Against 46 measured levels of main-group defects in bulk crystals, placed in the middle of such stacks' channels, HSE06 gave a value for 43, and was 0.13 eV off on average (7% of the gap). That missed our marks, but beat predicting no change between like cases. Against 24 measured levels of transition metals placed likewise, HSE06 was 0.18 eV off on average (13% of the gap). That passed our check. Against 9 measured levels in insulators, which are less surely assigned, HSE06 gave a value for 7, and was 0.54 eV off on average (8% of the insulator's calculated gap), mostly too low. That missed our marks, but beat predicting no change between like cases. Against 36 measured valence offsets at insulators, HSE06 was 0.73 eV off on average (36% of their size), mostly too low. That missed our marks, but beat predicting no change between like cases. HSE06's isotropic hyperfine couplings were a median of 22% from 9 measured ones. That missed our marks, but beat predicting no change between like cases."], "members": [{"member": "at a depth of -0.3 Å (O215, which was bonded to two Zn, one Al and one Ga)", "note": "At mid-gap HSE06 has the charge +1 when bare, and 0 with the passivant. Bare: In HSE06 these atoms have left their sites in the clean stack, by up to 2.3 Å: in charge +5, N274, Ga4, Zn34, O118 and O228; in charge +4 and +3, O222 and O228; in charge 0, Ga4. The energies and levels of such a charge include that rearrangement. Bare: In charge +5 and 0 the atoms ended in different forms in HSE06 and r²SCAN, so part of their difference is one of structure. Bare: In HSE06's charge +5 and +2 the stack has rebonded well beyond the defect, and an atom over 5 Å away has moved by over 1 Å. Its energy and levels include that rearrangement. With the passivant: In HSE06 these atoms have left their sites in the clean stack, by up to 2.3 Å: in charge +6 and +5, Zn34, O222 and O228; in charge +4, O222 and O228. The energies and levels of such a charge include that rearrangement. With the passivant: In charge +6 the atoms ended in different forms in HSE06 and r²SCAN, so part of their difference is one of structure. With the passivant: In HSE06's charge +3 the stack has rebonded well beyond the defect, and an atom over 5 Å away has moved by over 1 Å. Its energy and levels include that rearrangement. ", "HSE06": -2.24, "HISS": -2.16, "r²SCAN": -1.92}, {"member": "at a depth of 2.2 Å (O123, which was bonded to four Zn)", "note": "At mid-gap HSE06 has the charge +4 when bare, and 0 with the passivant. In HSE06's charge +6, +5, +4, +3, +2 and +1 the passivant isn't bonded to N274, as it is in the rest. A level between the two sorts moves the passivant, which may have a barrier. Bare: In HSE06 these atoms have left their sites in the clean stack, by up to 3.4 Å: in charge +5 and +4, Zn61, O111, O122 and Al163; in charge +3 and +2, Zn61 and O122. The energies and levels of such a charge include that rearrangement. Bare: In HSE06's charge +5, +4 and +3 the stack has rebonded well beyond the defect, and an atom over 5 Å away has moved by over 1 Å. Its energy and levels include that rearrangement. With the passivant: In HSE06 these atoms have left their sites in the clean stack, by up to 2.7 Å: in charge +6 and +5, Zn61, O111, O122 and Al163; in charge +4, Zn61, O122 and Al163; in charge +3, Zn61 and O122. The energies and levels of such a charge include that rearrangement. With the passivant: In charge +6 the atoms ended in different forms in HSE06 and r²SCAN, so part of their difference is one of structure. With the passivant: In HSE06's charge +6, +5, +4 and +3 the stack has rebonded well beyond the defect, and an atom over 5 Å away has moved by over 1 Å. Its energy and levels include that rearrangement. ", "r²SCAN": -1.73}, {"member": "at a depth of 6.4 Å (O90, which was bonded to two Zn, one Ga and one In)", "note": "At mid-gap HSE06 has the charge +2 when bare, and +3 with the passivant. Bare: In HSE06 these atoms have left their sites in the clean stack, by up to 2.8 Å: in charge +5, N274, Zn64 and O88; in charge +4, N274 and O88; in charge +3, +2 and +1, O88. The energies and levels of such a charge include that rearrangement. Bare: In charge +5 and +4 the atoms ended in different forms in HSE06 and r²SCAN, so part of their difference is one of structure. Bare: In HSE06's charge +5 and +4 the stack has rebonded well beyond the defect, and an atom over 5 Å away has moved by over 1 Å. Its energy and levels include that rearrangement. With the passivant: In HSE06 these atoms have left their sites in the clean stack, by up to 2.8 Å: in charge +6, N274, Zn64, O88 and O112; in charge +5, N274 and Zn64; in charge +4, +3, +2, +1 and 0, O88. The energies and levels of such a charge include that rearrangement. With the passivant: In charge +4 the atoms ended in different forms in HSE06 and r²SCAN, so part of their difference is one of structure. ", "HSE06": -1.75, "HISS": -1.93}]}, {"quantity": "the level +6/+5 with the passivant, in eV over the valence edge of amorphous InGaZn₄O₇"}, {"quantity": "the level +5/+4 with the passivant, in eV over the valence edge of amorphous InGaZn₄O₇"}, {"quantity": "the level +4/+3 with the passivant, in eV over the valence edge of amorphous InGaZn₄O₇"}, {"quantity": "the level +3/+2 with the passivant, in eV over the valence edge of amorphous InGaZn₄O₇"}, {"quantity": "the level +2/+1 with the passivant, in eV over the valence edge of amorphous InGaZn₄O₇"}, {"quantity": "the level +1/0 with the passivant, in eV over the valence edge of amorphous InGaZn₄O₇"}]}